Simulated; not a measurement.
{"formula": "Li4Ge5O12", "space_group": "P-1", "property": "orbital make-up of the electronic states", "method": {"name": "r²SCAN, with Löwdin's projections of the states", "program": "our DFT code", "known_error": "In our tests on 61 crystals, our DFT code and VASP agreed within 0.05 eV on a centre and 1 point on a share nine times in ten, but another choice of orbitals often changes a share by 10 to 60% of itself, and typically moves a centre by 0.1 eV, or by 0.3 for an early metal's d and 0.7 for a metal's p."}, "notes": ["Our DFT code projects the states on free atoms' orbitals, made orthogonal by Löwdin's method, and our own script averages over energy, so counts and shares are approximate.", "A shell's centre is the mean energy of the middle 80% of its filled states, over all its element's atoms, and its marks are the means around their 10% and 90% points. Its count includes its share of the bonds, so a formally empty shell has one too.", "What a shell has below the lowest energy that is counted, as in the 2s bands of N, O and F, is left out, so its count can be short.", "Energies are from the valence-band top, and states are counted down to −12 eV, or −17 for Ge 4s. A shell may have gaps between its marks, so its centre is a mean and needn't be a level. Weight in a distant band can pull a mark far out, and the centre too.", "The shares of the highest filled and the lowest empty state are means over any states that are degenerate with them. Those within 0.3 eV can differ, since a flatter band nearby can outweigh that state.", "The remaining notes are on the crystal's structure and ground state.", "The gap in r²SCAN is typically 20 to 30% too narrow, by our tests."], "caution": "Some of these results are doubtful; see the notes after them.", "values": {"filled_shells": {"Ge 4s": {"electrons_per_atom": 0.6, "centre_eV": -7.31, "lower_mark_eV": -8.6, "upper_mark_eV": -5.1}, "Ge 4p": {"electrons_per_atom": 1.0, "centre_eV": -4.29, "lower_mark_eV": -5.9, "upper_mark_eV": -2.3}, "O 2p": {"electrons_per_atom": 5.1, "centre_eV": -2.44, "lower_mark_eV": -5.9, "upper_mark_eV": -0.5}}, "shares_within_0.3_eV_of_the_valence_band_top_percent": {"O 2p": 98, "the rest": 2}, "shares_within_0.3_eV_of_the_conduction_band_bottom_percent": {"Ge 4s": 32, "O 2p": 17, "Ge 4p": 5, "the rest": 47}, "shares_of_the_highest_filled_state_percent": {"O 2p": 98, "the rest": 1}, "shares_of_the_lowest_empty_state_percent": {"Ge 4s": 31, "O 2p": 14, "Ge 4p": 4, "the rest": 51}}, "structure": {"cell": {"a": 5.116, "b": 9.142, "c": 9.587, "alpha": 73.07, "beta": 78.02, "gamma": 78.98}, "sites": [["Li", "2i", 0.1356, 0.4078, 0.4064], ["Li", "2i", 0.2729, 0.9061, 0.0231], ["Li", "2i", 0.3138, 0.7673, 0.5568], ["Li", "2i", 0.3471, 0.5767, 0.113], ["Ge", "2i", 0.118, 0.5943, 0.8513], ["Ge", "2i", 0.1891, 0.254, 0.9353], ["Ge", "2i", 0.188, 0.0996, 0.6814], ["Ge", "2i", 0.2645, 0.097, 0.2691], ["Ge", "2i", 0.4096, 0.4203, 0.6453], ["O", "2i", 0.0498, 0.2602, 0.3022], ["O", "2i", 0.0523, 0.4309, 0.7757], ["O", "2i", 0.0992, 0.9344, 0.3732], ["O", "2i", 0.1025, 0.1005, 0.8665], ["O", "2i", 0.1491, 0.7326, 0.9507], ["O", "2i", 0.2327, 0.4224, 0.0136], ["O", "2i", 0.2663, 0.5676, 0.4841], ["O", "2i", 0.3182, 0.2636, 0.5684], ["O", "2i", 0.3468, 0.0995, 0.0829], ["O", "2i", 0.4325, 0.9361, 0.6594], ["O", "2i", 0.4449, 0.5797, 0.7302], ["O", "2i", 0.4866, 0.7293, 0.1886]], "relaxed_in": "r²SCAN", "starting_structure": "a measured one from the Crystallography Open Database"}, "ground_state": {"method": "r²SCAN", "program": "our DFT code", "energy_above_hull_meV_per_atom": 1, "magnetic_order": "none"}, "notes_on_the_results": {"notes": ["The rest of the states lies in shells that aren't named, such as most elements' outer s, or in no orbital, as between the atoms. At the conduction-band bottom it is so large that the named shells are a poor description. Most metals' empty p shells aren't projected on, so their neighbours' counts and shares take in part of that weight."]}, "run_times": {"this_property": ["Our DFT code, r²SCAN single point with density of states (42 atoms, 45 k-points, 462-point k-mesh for the density of states): 1.9 min on 16 vCPUs (AMD EPYC)."]}}